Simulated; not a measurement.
{"formula": "Ti2Cr3Mn", "space_group": "R-3m", "property": "altermagnetism and spin splitting", "method": {"name": "r²SCAN", "program": "dft", "known_error": "Its classing of a given order agreed with a second analysis for all 137 antiferromagnets in our tests, so it is as sure as the calculated order and structure."}, "notes": ["The remaining notes are on the crystal's structure and ground state.", "r²SCAN puts the magnetic metals Cr, Fe and Co too low in energy beside many of their compounds, so one that has been made can seem unstable, most of all where that element is among its competing phases.", "r²SCAN can give a metal moments that are too large, or that the real one lacks, and can choose the wrong order."], "values": {"is_altermagnet": false, "largest_spin_moment_within_a_sphere_μB": 1.48}, "structure": {"cell": {"a": 4.79, "c": 11.896}, "sites": [["Ti", "6c", 0, 0, 0.3748], ["Cr", "9d", 0.5, 0, 0.5], ["Mn", "3a", 0, 0, 0]], "relaxed_in": "r²SCAN", "starting_structure": "a calculated one from the Alexandria database"}, "ground_state": {"method": "r²SCAN", "program": "dft", "energy_above_hull_meV_per_atom": 86, "magnetic_order": "antiferromagnetic"}, "notes_on_the_results": {"notes": ["In the calculated order, spins are parallel out to 4.79 Å, and opposed in all of the Mn–Mn pairs at 4.83 Å and in all at 6.81 Å. The real crystal's pattern can be another.", "It isn't an altermagnet, since a translation takes one spin's atoms to the other's, which makes the two spins' bands the same at every k-point. None of the orders that were searched is one."]}}